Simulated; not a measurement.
{"material": "NiAl(110) on W₂B(101) (CuAl₂ structure)", "family": "metal films on borides", "design": {"metal": "NiAl(110)", "substrate": "W2B(101)"}, "interface": "NiAl(110) on W₂B(101) (CuAl₂ structure)", "metal_structure": "caesium chloride", "model": "A clean film on a clean face, at 0 K. It is strained to a common cell with at least six of its atoms to a layer, and never to a smaller one or a multiple of that, even where the two lattices match, so it usually meets the face at many different sites. The work of adhesion is the work to part them, or twice the metal's surface energy if that is less. The contact angle follows from it by the Young–Dupré equation.", "method": "r²SCAN+rVV10 with PAW at 450 eV, in the DFT code. The learned potential PET-MAD searched for the face's reconstruction and the film's placing, and DFT relaxed the lowest that it found, with the ceramic's lower half held and the film's outer layers rigid. There is no dipole correction. Each material's crystal and surface energy, and an insulator's band edges, were calculated once beforehand, and aren't among this design's timed runs.", "check_against_measurements": {"summary": "The work of adhesion was compared with published wetting, mostly read at second hand (Samsonov 1973, Passerone 2006 and 2007, and others). Nearly all is of liquid drops, whose works were divided by 0.78, the median ratio of the liquids' measured tensions to the calculated surface energies. On 18 pairs, changes were 1.21 J/m² off, against 1.36 for predicting none. All 18 were calculated to wet fully, though 13 were measured at over 90°, perhaps on oxidised faces. Each value is then twice the metal's surface energy, whatever the substrate. With one disputed pair, Cu on TiB₂, the method is no better than predicting no change. The height is unchecked. Those pairs are all on TiB₂, ZrB₂ and HfB₂, so the other borides are unchecked, as are films of Sb, Bi and compounds.", "properties": {"work of adhesion": {"bar": "missed, with an error in a change of 1.21 J/m² where at most 0.45 was allowed, and 55% of signs right where 80% were needed", "least_change_taken_as_resolved": "1.3 J/m²"}}}, "warnings": ["The film is perfectly ordered, and none of its elements is let gather at a face. Its contact angle is only formal."], "work_of_adhesion_J_per_m2": 3.72, "work_to_part_J_per_m2": 3.72, "work_to_part_before_sides_relax_J_per_m2": 4.57, "work_to_part_by_PET_MAD_J_per_m2": 3.0, "given_back_as_sides_relax_J_per_m2": {"film": 0.55, "ceramic": 0.29}, "contact_angle_degrees": 30, "metal_surface_energy_J_per_m2": 2.0, "ceramic_surface_energy_mean_of_both_faces_J_per_m2": 3.9, "first_layer_above_highest_ceramic_atom_angstrom": 2.03, "first_layer_to_nearest_ceramic_atom": {"Al–W": {"least_angstrom": 2.56, "mean_angstrom": 2.67, "film_atoms": 11, "film_atoms_near_the_least": 11, "near_means_within_angstrom": 0.35}, "Al–B": {"least_angstrom": 2.34, "mean_angstrom": 3.11, "film_atoms": 11, "film_atoms_near_the_least": 3, "near_means_within_angstrom": 0.35}, "Ni–W": {"least_angstrom": 2.45, "mean_angstrom": 2.58, "film_atoms": 11, "film_atoms_near_the_least": 11, "near_means_within_angstrom": 0.35}, "Ni–B": {"least_angstrom": 1.95, "mean_angstrom": 3.0, "film_atoms": 11, "film_atoms_near_the_least": 3, "near_means_within_angstrom": 0.35}}, "in_the_top_angstrom_of_a_cell_of_the_bare_face": "2 W and 1 B", "area_angstrom2": 121.6, "film_principal_strains": [0.0146, -0.0559], "angle_as_laid_between_film_shortest_in_plane_bond_and_face_shortest_repeat_degrees": 9.5, "k_mesh": [3, 2, 1], "crystals": ["W₂B is indexed in I4/mcm, with a = 5.551 Å, c = 4.748 Å, as DFT relaxed it. It started from the Crystallography Open Database's entry 1511333, which PET-MAD relaxed first.", "NiAl is indexed in Pm-3m, with a = 2.857 Å, as DFT relaxed it. It started from the Crystallography Open Database's entry 9008802, which PET-MAD relaxed first."], "structure_relaxed_by_PET_MAD": {"cell_angstrom": [[-9.174, 0.0, 0.0], [-0.901, -13.259, 0.0], [0.0, 0.0, 28.668]], "elements": ["W", "W", "W", "W", "W", "W", "B", "B", "B", "B", "B", "B", "W", "W", "W", "W", "W", "W", "W", "W", "W", "W", "W", "W", "B", "B", "B", "B", "B", "B", "W", "W", "W", "W", "W", "W", "W", "W", "W", "W", "W", "W", "B", "B", "B", "B", "B", "B", "W", "W", "W", "W", "W", "W", "W", "W", "W", "W", "W", "W", "B", "B", "B", "B", "B", "B", "W", "W", "W", "W", "W", "W", "W", "W", "W", "W", "W", "W", "B", "B", "B", "B", "B", "B", "W", "W", "W", "W", "W", "W", "W", "W", "W", "W", "W", "W", "B", "B", "B", "B", "B", "B", "W", "W", "W", "W", "W", "W", "Al", "Al", "Al", "Al", "Al", "Al", "Al", "Al", "Al", "Al", "Al", "Ni", "Ni", "Ni", "Ni", "Ni", "Ni", "Ni", "Ni", "Ni", "Ni", "Ni", "Al", "Al", "Al", "Al", "Al", "Al", "Al", "Al", "Al", "Al", "Al", "Ni", "Ni", "Ni", "Ni", "Ni", "Ni", "Ni", "Ni", "Ni", "Ni", "Ni", "Al", "Al", "Al", "Al", "Al", "Al", "Al", "Al", "Al", "Al", "Al", "Ni", "Ni", "Ni", "Ni", "Ni", "Ni", "Ni", "Ni", "Ni", "Ni", "Ni", "Al", "Al", "Al", "Al", "Al", "Al", "Al", "Al", "Al", "Al", "Al", "Ni", "Ni", "Ni", "Ni", "Ni", "Ni", "Ni", "Ni", "Ni", "Ni", "Ni"], "positions_angstrom": [[-4.21, -5.006, 5.5], [-5.439, -0.586, 5.5], [-8.797, -5.006, 5.5], [-0.852, -0.586, 5.5], [-2.981, -9.425, 5.5], [-7.568, -9.425, 5.5], [-6.427, -5.557, 5.567], [-7.656, -1.138, 5.567], [-1.84, -5.557, 5.567], [-3.068, -1.138, 5.567], [-5.198, -9.977, 5.567], [-9.785, -9.977, 5.567], [-5.347, -7.671, 5.92], [-6.576, -3.251, 5.92], [-0.76, -7.671, 5.92], [-1.989, -3.251, 5.92], [-4.119, -12.09, 5.92], [-8.706, -12.09, 5.92], [-3.041, -6.966, 7.037], [-4.27, -2.546, 7.037], [-7.628, -6.966, 7.037], [-8.857, -2.546, 7.037], [-1.812, -11.385, 7.037], [-6.4, -11.385, 7.037], [-7.681, -4.597, 7.468], [-8.91, -0.177, 7.468], [-3.094, -4.597, 7.468], [-4.323, -0.177, 7.468], [-6.453, -9.016, 7.468], [-1.865, -9.016, 7.468], [-5.376, -5.193, 7.722], [-6.605, -0.774, 7.722], [-0.789, -5.193, 7.722], [-2.018, -0.774, 7.722], [-4.148, -9.613, 7.722], [-8.735, -9.613, 7.722], [-5.363, -7.557, 8.917], [-6.592, -3.137, 8.917], [-0.776, -7.557, 8.917], [-2.005, -3.137, 8.917], [-4.135, -11.976, 8.917], [-8.722, -11.976, 8.917], [-3.072, -8.123, 9.205], [-4.301, -3.704, 9.205], [-7.659, -8.123, 9.205], [-8.888, -3.704, 9.205], [-1.843, -12.543, 9.205], [-6.43, -12.543, 9.205], [-3.148, -5.764, 9.494], [-4.377, -1.344, 9.494], [-7.735, -5.764, 9.494], [-8.964, -1.344, 9.494], [-1.919, -10.183, 9.494], [-6.506, -10.183, 9.494], [-5.45, -5.154, 10.752], [-6.669, -0.738, 10.749], [-0.862, -5.156, 10.751], [-2.084, -0.74, 10.748], [-4.221, -9.57, 10.744], [-8.809, -9.568, 10.741], [-4.266, -7.234, 10.99], [-5.467, -2.822, 10.973], [-8.851, -7.235, 10.983], [-0.883, -2.827, 10.97], [-3.03, -11.653, 10.985], [-7.619, -11.649, 10.982], [-6.571, -7.762, 11.339], [-7.774, -3.342, 11.338], [-1.992, -7.758, 11.328], [-3.191, -3.345, 11.33], [-5.328, -12.192, 11.324], [-9.923, -12.19, 11.318], [-3.272, -5.7, 12.512], [-4.453, -1.304, 12.507], [-7.854, -5.711, 12.503], [-9.054, -1.308, 12.497], [-2.027, -10.129, 12.5], [-6.612, -10.138, 12.502], [-5.617, -6.237, 12.915], [-6.799, -1.829, 12.942], [-1.06, -6.25, 12.928], [-2.24, -1.829, 12.948], [-4.367, -10.666, 12.871], [-8.962, -10.678, 12.875], [-4.371, -8.303, 13.159], [-5.544, -3.862, 13.152], [-8.99, -8.302, 13.15], [-0.974, -3.874, 13.154], [-3.073, -12.72, 13.141], [-7.672, -12.708, 13.121], [-6.744, -7.718, 14.444], [-7.856, -3.323, 14.565], [-2.129, -7.708, 14.509], [-3.257, -3.288, 14.536], [-5.392, -12.162, 14.386], [-9.942, -12.146, 14.486], [-6.584, -5.42, 14.382], [-7.782, -1.039, 14.307], [-2.046, -5.414, 14.406], [-3.203, -0.99, 14.462], [-5.428, -9.821, 14.489], [-0.863, -9.835, 14.458], [-4.367, -6.034, 14.863], [-5.498, -1.514, 14.888], [-8.983, -5.851, 14.842], [-0.959, -1.451, 14.861], [-3.16, -10.428, 14.83], [-7.764, -10.267, 14.831], [-9.984, -15.432, 17.157], [-10.98, -5.672, 16.688], [-8.424, -6.954, 17.13], [-10.298, -10.462, 16.754], [-12.436, -14.15, 16.996], [-14.306, -17.716, 16.982], [-12.738, -9.209, 17.084], [-14.876, -13.0, 16.968], [-7.496, -16.389, 17.001], [-15.134, -8.008, 17.012], [-8.026, -11.811, 17.01], [-8.422, -14.06, 16.214], [-9.676, -17.752, 17.05], [-6.568, -5.59, 16.392], [-8.056, -9.27, 17.083], [-10.381, -12.916, 17.014], [-12.078, -16.531, 17.053], [-10.56, -8.055, 17.017], [-12.628, -11.731, 17.01], [-14.439, -15.414, 17.096], [-13.006, -6.877, 17.17], [-14.852, -10.508, 16.522], [-8.95, -13.552, 18.976], [-10.863, -17.16, 19.1], [-8.402, -18.364, 19.021], [-9.417, -8.727, 19.076], [-11.392, -12.313, 19.092], [-13.263, -15.943, 19.123], [-11.804, -7.494, 19.12], [-13.796, -11.092, 19.014], [-15.718, -14.722, 19.063], [-14.286, -6.255, 19.083], [-6.983, -9.934, 19.063], [-8.697, -15.98, 19.125], [-9.684, -6.282, 19.084], [-7.251, -7.538, 19.134], [-9.205, -11.145, 19.03], [-11.122, -14.714, 19.139], [-13.001, -18.351, 18.996], [-11.568, -9.915, 19.093], [-13.582, -13.511, 19.022], [-15.442, -17.107, 19.086], [-13.99, -8.659, 19.079], [-6.792, -12.32, 19.123], [-9.893, -15.338, 21.147], [-10.906, -5.695, 21.147], [-8.485, -6.901, 21.147], [-10.399, -10.517, 21.147], [-12.313, -14.133, 21.147], [-14.227, -17.749, 21.147], [-12.819, -9.311, 21.147], [-14.733, -12.927, 21.147], [-7.472, -16.543, 21.147], [-15.24, -8.106, 21.147], [-7.979, -11.722, 21.147], [-7.726, -14.133, 21.147], [-9.639, -17.749, 21.147], [-6.318, -5.695, 21.147], [-8.232, -9.311, 21.147], [-10.146, -12.927, 21.147], [-12.06, -16.543, 21.147], [-10.652, -8.106, 21.147], [-12.566, -11.722, 21.147], [-14.48, -15.338, 21.147], [-13.073, -6.901, 21.147], [-14.986, -10.517, 21.147], [-8.936, -13.53, 23.168], [-10.85, -17.146, 23.168], [-8.429, -18.351, 23.168], [-9.442, -8.709, 23.168], [-11.356, -12.325, 23.168], [-13.27, -15.941, 23.168], [-11.862, -7.503, 23.168], [-13.776, -11.119, 23.168], [-15.69, -14.735, 23.168], [-14.283, -6.298, 23.168], [-7.022, -9.914, 23.168], [-8.683, -15.941, 23.168], [-9.696, -6.298, 23.168], [-7.275, -7.503, 23.168], [-9.189, -11.119, 23.168], [-11.103, -14.735, 23.168], [-13.016, -18.352, 23.168], [-11.609, -9.914, 23.168], [-13.523, -13.53, 23.168], [-15.437, -17.146, 23.168], [-14.03, -8.709, 23.168], [-6.769, -12.325, 23.168]]}, "structure_relaxed_by_DFT": {"cell_angstrom": [[-9.174, 0.0, 0.0], [-0.901, -13.259, 0.0], [0.0, 0.0, 28.668]], "elements": ["W", "W", "W", "W", "W", "W", "B", "B", "B", "B", "B", "B", "W", "W", "W", "W", "W", "W", "W", "W", "W", "W", "W", "W", "B", "B", "B", "B", "B", "B", "W", "W", "W", "W", "W", "W", "W", "W", "W", "W", "W", "W", "B", "B", "B", "B", "B", "B", "W", "W", "W", "W", "W", "W", "W", "W", "W", "W", "W", "W", "B", "B", "B", "B", "B", "B", "W", "W", "W", "W", "W", "W", "W", "W", "W", "W", "W", "W", "B", "B", "B", "B", "B", "B", "W", "W", "W", "W", "W", "W", "W", "W", "W", "W", "W", "W", "B", "B", "B", "B", "B", "B", "W", "W", "W", "W", "W", "W", "Al", "Al", "Al", "Al", "Al", "Al", "Al", "Al", "Al", "Al", "Al", "Ni", "Ni", "Ni", "Ni", "Ni", "Ni", "Ni", "Ni", "Ni", "Ni", "Ni", "Al", "Al", "Al", "Al", "Al", "Al", "Al", "Al", "Al", "Al", "Al", "Ni", "Ni", "Ni", "Ni", "Ni", "Ni", "Ni", "Ni", "Ni", "Ni", "Ni", "Al", "Al", "Al", "Al", "Al", "Al", "Al", "Al", "Al", "Al", "Al", "Ni", "Ni", "Ni", "Ni", "Ni", "Ni", "Ni", "Ni", "Ni", "Ni", "Ni", "Al", "Al", "Al", "Al", "Al", "Al", "Al", "Al", "Al", "Al", "Al", "Ni", "Ni", "Ni", "Ni", "Ni", "Ni", "Ni", "Ni", "Ni", "Ni", "Ni"], "positions_angstrom": [[-4.21, -5.006, 5.5], [-5.439, -0.586, 5.5], [-8.797, -5.006, 5.5], [-0.852, -0.586, 5.5], [-2.981, -9.425, 5.5], [-7.568, -9.425, 5.5], [-6.427, -5.557, 5.567], [-7.656, -1.138, 5.567], [-1.84, -5.557, 5.567], [-3.068, -1.138, 5.567], [-5.198, -9.977, 5.567], [-9.785, -9.977, 5.567], [-5.347, -7.671, 5.92], [-6.576, -3.251, 5.92], [-0.76, -7.671, 5.92], [-1.989, -3.251, 5.92], [-4.119, -12.09, 5.92], [-8.706, -12.09, 5.92], [-3.041, -6.966, 7.037], [-4.27, -2.546, 7.037], [-7.628, -6.966, 7.037], [-8.857, -2.546, 7.037], [-1.812, -11.385, 7.037], [-6.4, -11.385, 7.037], [-7.681, -4.597, 7.468], [-8.91, -0.177, 7.468], [-3.094, -4.597, 7.468], [-4.323, -0.177, 7.468], [-6.453, -9.016, 7.468], [-1.865, -9.016, 7.468], [-5.376, -5.193, 7.722], [-6.605, -0.774, 7.722], [-0.789, -5.193, 7.722], [-2.018, -0.774, 7.722], [-4.148, -9.613, 7.722], [-8.735, -9.613, 7.722], [-5.363, -7.557, 8.917], [-6.592, -3.137, 8.917], [-0.776, -7.557, 8.917], [-2.005, -3.137, 8.917], [-4.135, -11.976, 8.917], [-8.722, -11.976, 8.917], [-3.072, -8.123, 9.205], [-4.301, -3.704, 9.205], [-7.659, -8.123, 9.205], [-8.888, -3.704, 9.205], [-1.843, -12.543, 9.205], [-6.43, -12.543, 9.205], [-3.148, -5.764, 9.494], [-4.377, -1.344, 9.494], [-7.735, -5.764, 9.494], [-8.964, -1.344, 9.494], [-1.919, -10.183, 9.494], [-6.506, -10.183, 9.494], [-5.451, -5.147, 10.75], [-6.663, -0.732, 10.753], [-0.864, -5.146, 10.748], [-2.076, -0.734, 10.744], [-4.223, -9.562, 10.735], [-8.806, -9.562, 10.736], [-4.27, -7.233, 10.97], [-5.465, -2.819, 10.958], [-8.849, -7.233, 10.955], [-0.879, -2.826, 10.948], [-3.021, -11.66, 10.962], [-7.604, -11.656, 10.962], [-6.58, -7.738, 11.318], [-7.776, -3.315, 11.326], [-1.994, -7.736, 11.317], [-3.188, -3.32, 11.33], [-5.33, -12.163, 11.314], [-9.912, -12.162, 11.316], [-3.281, -5.701, 12.47], [-4.462, -1.292, 12.482], [-7.873, -5.691, 12.466], [-9.064, -1.298, 12.472], [-2.032, -10.122, 12.466], [-6.617, -10.124, 12.484], [-5.632, -6.214, 12.892], [-6.818, -1.807, 12.933], [-1.067, -6.238, 12.915], [-2.243, -1.816, 12.928], [-4.375, -10.64, 12.87], [-8.98, -10.645, 12.893], [-4.366, -8.291, 13.124], [-5.553, -3.845, 13.12], [-8.998, -8.274, 13.109], [-0.993, -3.854, 13.11], [-3.086, -12.707, 13.113], [-7.681, -12.681, 13.122], [-6.735, -7.705, 14.358], [-7.874, -3.315, 14.525], [-2.133, -7.725, 14.492], [-3.269, -3.288, 14.547], [-5.393, -12.139, 14.382], [-9.961, -12.141, 14.451], [-6.616, -5.397, 14.364], [-7.813, -1.016, 14.314], [-2.069, -5.426, 14.385], [-3.216, -0.982, 14.439], [-5.454, -9.784, 14.499], [-0.866, -9.841, 14.41], [-4.387, -5.982, 14.824], [-5.508, -1.476, 14.841], [-8.986, -5.806, 14.811], [-0.97, -1.42, 14.818], [-3.163, -10.38, 14.796], [-7.76, -10.178, 14.824], [-9.972, -15.424, 17.089], [-10.967, -5.715, 16.694], [-8.445, -6.98, 17.068], [-10.328, -10.496, 16.727], [-12.473, -14.177, 16.886], [-14.296, -17.732, 16.954], [-12.762, -9.213, 17.042], [-14.912, -13.026, 16.937], [-7.489, -16.415, 16.93], [-15.17, -8.046, 16.922], [-8.038, -11.794, 16.956], [-8.353, -14.023, 16.212], [-9.667, -17.747, 16.966], [-6.558, -5.622, 16.355], [-8.119, -9.299, 17.087], [-10.405, -12.942, 16.918], [-12.059, -16.558, 16.938], [-10.576, -8.099, 16.951], [-12.642, -11.754, 16.911], [-14.45, -15.437, 17.038], [-13.034, -6.876, 17.092], [-14.87, -10.534, 16.518], [-8.96, -13.551, 18.882], [-10.869, -17.161, 19.014], [-8.406, -18.372, 18.93], [-9.435, -8.724, 19.027], [-11.397, -12.315, 19.004], [-13.262, -15.954, 19.034], [-11.816, -7.498, 19.036], [-13.802, -11.108, 18.928], [-15.732, -14.732, 18.982], [-14.303, -6.264, 18.993], [-6.984, -9.947, 18.996], [-8.708, -15.985, 19.062], [-9.697, -6.278, 19.01], [-7.261, -7.548, 19.069], [-9.224, -11.139, 18.973], [-11.142, -14.713, 19.05], [-13.008, -18.361, 18.938], [-11.583, -9.92, 19.024], [-13.58, -13.533, 18.936], [-15.444, -17.109, 19.031], [-14.002, -8.666, 18.999], [-6.8, -12.333, 19.078], [-9.897, -15.333, 21.071], [-10.91, -5.691, 21.071], [-8.489, -6.896, 21.071], [-10.403, -10.512, 21.071], [-12.317, -14.128, 21.071], [-14.231, -17.744, 21.071], [-12.823, -9.307, 21.071], [-14.737, -12.923, 21.071], [-7.476, -16.539, 21.071], [-15.244, -8.101, 21.071], [-7.983, -11.717, 21.071], [-7.73, -14.128, 21.071], [-9.643, -17.744, 21.071], [-6.322, -5.691, 21.071], [-8.236, -9.307, 21.071], [-10.15, -12.923, 21.071], [-12.064, -16.539, 21.071], [-10.656, -8.101, 21.071], [-12.57, -11.717, 21.071], [-14.484, -15.333, 21.071], [-13.076, -6.896, 21.071], [-14.99, -10.512, 21.071], [-8.94, -13.525, 23.091], [-10.853, -17.141, 23.091], [-8.433, -18.347, 23.091], [-9.446, -8.704, 23.091], [-11.36, -12.32, 23.091], [-13.274, -15.936, 23.091], [-11.866, -7.499, 23.091], [-13.78, -11.115, 23.091], [-15.694, -14.731, 23.091], [-14.287, -6.293, 23.091], [-7.026, -9.909, 23.091], [-8.686, -15.936, 23.091], [-9.699, -6.293, 23.091], [-7.279, -7.499, 23.091], [-9.193, -11.115, 23.091], [-11.107, -14.731, 23.091], [-13.02, -18.347, 23.091], [-11.613, -9.909, 23.091], [-13.527, -13.525, 23.091], [-15.441, -17.141, 23.091], [-14.033, -8.704, 23.091], [-6.773, -12.32, 23.091]]}, "run_times": ["search of a film's placings with PET-MAD (196 atoms): 152 s on 16 vCPUs (Intel Xeon).", "r²SCAN+rVV10 relaxation of a slab, 5 runs (88 to 196 atoms): 86 to 1,444 s each on 16 vCPUs (AMD EPYC, Intel Xeon)."]}